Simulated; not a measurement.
{"formula": "YTiSi3", "space_group": "P6_3/mmc", "property": "orbital make-up of the electronic states", "method": {"name": "r²SCAN, with Löwdin's projections of the states", "program": "our DFT code", "known_error": "In our tests on 61 crystals, our DFT code and VASP agreed within 0.05 eV on a centre and 1 point on a share nine times in ten, but another choice of orbitals often changes a share by 10 to 60% of itself, and typically moves a centre by 0.1 eV, or by 0.3 for an early metal's d and 0.7 for a metal's p."}, "notes": ["Our DFT code projects the states on free atoms' orbitals, made orthogonal by Löwdin's method, and our own script averages over energy, so counts and shares are approximate.", "A shell's centre is the mean energy of the middle 80% of its filled states, over all its element's atoms, and its marks are the means around their 10% and 90% points. Its count includes its share of the bonds, so a formally empty shell has one too.", "Energies are from the Fermi level, and states are counted down to −17 eV. A shell may have gaps between its marks, so its centre is a mean and needn't be a level. Weight in a distant band can pull a mark far out, and the centre too.", "Densities of states are of both spins, and are converged to about 5%, except beside narrow peaks and in dips. Those at the Fermi level are averaged over about 0.1 eV, so beside a steep edge they take in its tail.", "The rest of the states lies in shells that aren't named, such as most elements' outer s, or in no orbital, as between the atoms. Most metals' empty p shells aren't projected on, so their neighbours' counts and shares take in part of that weight.", "The d shell of Y is wide enough to take in part of the neighbours' states, so its weight in the filled states and at the Fermi level can be too high."], "structure": {"cell": {"a": 6.032, "c": 5.733}, "sites": [["Y", "2c", "1/3", "2/3", 0.25], ["Ti", "2a", 0, 0, 0], ["Si", "6h", 0.7981, 0.5962, 0.25]], "relaxed_in": "r²SCAN", "starting_structure": "a calculated one from the Alexandria database"}, "values": {"filled_shells": {"Y 4d": {"electrons_per_atom": 2.1, "centre_eV": -3.33, "lower_mark_eV": -8.1, "upper_mark_eV": -0.9}, "Ti 3d": {"electrons_per_atom": 3.1, "centre_eV": -1.96, "lower_mark_eV": -5.0, "upper_mark_eV": -0.7}, "Si 3p": {"electrons_per_atom": 2.9, "centre_eV": -3.48, "lower_mark_eV": -7.9, "upper_mark_eV": -1.1}}, "states_at_the_fermi_level_per_eV_per_atom": 0.25, "mean_states_per_eV_per_atom_in_ranges_from_the_fermi_level": {"−1.5 to 0 eV": 0.5, "−0.3 to 0 eV": 0.18, "0 to 0.3 eV": 0.37, "0 to 1.5 eV": 0.44}, "shares_at_the_fermi_level_percent": {"Ti 3d": 45, "Si 3p": 28, "Y 4d": 16, "the rest": 11}, "states_at_the_fermi_level_per_eV_per_atom_of_its_element": {"Y 4d": 0.2, "Ti 3d": 0.55, "Si 3p": 0.12}}, "ground_state": {"method": "r²SCAN", "program": "our DFT code", "energy_above_hull_meV_per_atom": 73, "magnetic_order": "none"}, "notes_on_the_results": {"notes": ["Within 1.5 eV of the Fermi level the density of states, per eV and atom and averaged over about 0.1 eV, is highest (1.04) at −0.95 eV. It stays above half of that from −1.58 to −0.73 eV, which reaches beyond those 1.5 eV. Within 1.5 eV of the Fermi level it is lowest (0.12) at −0.35 eV."]}, "run_times": {"this_property": ["Our DFT code, r²SCAN single point with density of states (10 atoms, 294 k-points, 2,028-point k-mesh for the density of states): 11 s on 16 vCPUs (Intel Xeon)."]}}